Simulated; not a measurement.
{"material": "amorphous Hf₆₉Ta₃₁ oxide", "family": "amorphous high-κ oxides", "design": {"base": "Hf", "second": "Ta", "second_percent": 31, "third": null, "third_percent": 0, "fourth": null, "fourth_percent": 0, "nitrogen": 0}, "nominal_atomic_percent": {"Hf": 21.87, "O": 68.3, "Ta": 9.83}, "method": "One cell of this glass, which learned potentials quenched from the melt and DFT then relaxed. One cell's values scatter about the glass's. Springs kept the hot anions from pairing. So fast a quench leaves more disorder than a real glass has, and the composition may really crystallise or unmix. VASP then calculated the cells in r²SCAN+rVV10 at one k-point, without spin. A cell counts as relaxed if no force is over 0.15 eV/Å. A learned potential proposes how the ions follow a strain or a field, and directions in which it slides are pinned. That can leave one cell's modulus a fifth too high. The moduli are Voigt's averages, an upper bound. Neighbours are counted within 1.32 times the cation's usual distance to its three nearest anions, and their means are over the cations. The mean bond length averages each kind of bond's median. The formation energy is from the elements' crystals and molecules, whose runs had their own cutoff and k-meshes, with no correction. The electrons' responses are plain r²SCAN's. The spectrum is of independent electrons on a finer mesh, with the empty bands raised by HSE06's shift. Tauc's line is fitted where α is 30,000 to 200,000 per cm, and no gap is given where it ends well below the cells' lowest transitions. The index is at 633 nm, from ε∞ in a finite field, with that spectrum's dispersion.", "check_against_measurements": {"summary": "Against measurements on dense films and bulk glasses of oxides and oxynitrides, this method's mean error, and its root-mean-square error in a change, were: density 1% low and 5% (45 cases); Young's modulus 18% low and 21% (29 cases); index 1% high and 3% (34 cases); dielectric constant κ 3% low and 37% (76 cases); Tauc gap 13% low and 23% (31 cases, and 1 with no value). Over amorphous materials of all sorts, they were 1% high and 2% for 50 bond lengths, and 1% high and 13% for 53 coordination numbers. No formation energy or thermal conductivity was compared.", "properties": {"density": {"bar": "met", "least_change_taken_as_resolved": "12%"}, "Young's modulus": {"bar": "missed, with an error in a change of 21% (23% among films), against a bar of 11% and 64% for predicting no change", "least_change_taken_as_resolved": "26%"}, "refractive index": {"bar": "missed, with an error in a change of 4.1% among films, against a bar of 3.5% and 19% for predicting no change", "least_change_taken_as_resolved": "7%"}, "dielectric constant κ": {"bar": "missed, with an error in a change of 37% (45% among films), against a bar of 15% and 90% for predicting no change", "least_change_taken_as_resolved": "57%"}, "Tauc gap": {"bar": "missed, with an error in a change of 23%, against a bar of 9% and 39% for predicting no change", "least_change_taken_as_resolved": "26%"}, "mean bond length": {"bar": "missed, with an error in a change of 2.7% among films, against a bar of 2% and 22% for predicting no change", "least_change_taken_as_resolved": "4%"}, "mean coordination number": {"bar": "missed, with an error in a change of 13% (15% among films), against a bar of 10% and 69% for predicting no change", "least_change_taken_as_resolved": "17%"}}}, "atoms_in_the_cell": {"Hf": 22, "O": 69, "Ta": 10}, "density_g_per_cm3": 9.035, "youngs_modulus_gpa": 128.386, "mean_coordination": 6.375, "mean_bond_length_angstrom": 2.083, "formation_energy_ev_per_atom": -3.484, "static_dielectric_constant": 19.372, "refractive_index": 2.117, "tauc_gap_ev": 4.986, "bulk_modulus_gpa": 109.853, "shear_modulus_gpa": 49.182, "electronic_dielectric_constant": 4.333, "hse06_gap_between_levels_at_gamma_ev": 4.791, "failures": [], "structure_from_the_learned_potential": {"cubic_cell_side_angstrom": 10.846, "positions_angstrom": {"Hf": [[8.959, 10.548, 2.469], [0.74, 9.775, 4.682], [4.332, 9.581, 5.865], [1.632, 3.371, 5.746], [0.966, 10.779, 10.432], [4.183, 10.547, 1.85], [4.786, 7.373, 9.085], [5.752, 1.322, 8.083], [6.566, 4.976, 7.24], [5.81, 2.253, 0.707], [0.772, 3.216, 10.574], [4.327, 7.225, 2.001], [2.556, 1.08, 7.73], [7.159, 8.3, 0.863], [1.719, 8.558, 7.444], [9.628, 7.647, 6.756], [1.182, 6.661, 9.965], [2.061, 6.602, 4.661], [6.836, 5.307, 10.532], [8.97, 3.199, 1.832], [9.924, 6.854, 2.723], [9.454, 4.527, 4.787]], "O": [[6.21, 0.956, 6.188], [6.65, 6.586, 8.595], [7.44, 0.462, 3.67], [0.874, 8.628, 10.334], [1.541, 1.681, 0.976], [2.744, 7.217, 0.625], [5.222, 0.412, 0.329], [5.344, 6.658, 0.188], [7.727, 4.357, 8.958], [0.635, 7.892, 5.724], [0.048, 10.012, 1.385], [3.239, 1.956, 5.874], [0.366, 7.147, 8.139], [9.072, 5.082, 2.725], [1.206, 1.69, 9.342], [1.831, 10.238, 8.629], [3.115, 8.795, 2.644], [2.268, 10.22, 6.105], [9.653, 2.288, 10.798], [4.415, 1.843, 2.21], [6.319, 6.84, 2.795], [8.844, 6.807, 4.698], [5.315, 8.522, 7.46], [5.726, 8.773, 4.673], [6.189, 6.034, 5.569], [5.731, 2.823, 4.445], [7.212, 3.896, 1.05], [9.792, 10.103, 4.201], [8.892, 1.049, 5.992], [3.154, 7.924, 5.956], [0.722, 1.481, 6.667], [10.011, 1.466, 2.518], [5.475, 9.01, 1.742], [5.046, 3.866, 10.494], [9.952, 0.059, 9.337], [0.251, 5.788, 4.113], [6.87, 1.928, 9.741], [8.358, 3.048, 3.799], [7.96, 3.706, 6.209], [0.276, 6.856, 1.094], [8.879, 8.262, 8.59], [2.302, 4.597, 10.104], [8.818, 5.82, 7.12], [8.097, 6.613, 0.404], [8.512, 8.455, 2.483], [8.218, 10.053, 0.409], [2.388, 3.317, 7.739], [10.591, 4.758, 9.496], [0.093, 3.122, 4.316], [2.442, 5.112, 5.786], [2.612, 10.118, 0.642], [4.316, 10.834, 7.531], [3.402, 6.146, 3.304], [2.531, 3.03, 3.71], [7.482, 10.781, 8.429], [2.795, 7.478, 8.813], [10.682, 4.161, 6.566], [3.979, 1.894, 9.1], [6.235, 8.76, 9.861], [0.188, 3.701, 1.611], [9.305, 2.313, 8.281], [0.752, 8.218, 3.257], [4.29, 0.072, 4.085], [10.51, 9.736, 6.866], [7.754, 8.449, 6.309], [7.729, 1.445, 1.269], [4.504, 5.481, 8.244], [5.452, 3.298, 7.622], [1.506, 0.481, 3.562]], "Ta": [[10.045, 0.707, 7.377], [6.908, 7.354, 4.516], [0.965, 2.12, 2.786], [4.134, 1.968, 4.171], [9.462, 4.207, 8.057], [7.218, 8.875, 8.165], [1.494, 8.571, 1.439], [3.769, 3.866, 8.94], [8.397, 0.888, 10.245], [7.414, 1.771, 4.961]]}}, "structure_relaxed_by_dft": {"cubic_cell_side_angstrom": 10.793, "positions_angstrom": {"Hf": [[8.885, 10.499, 2.492], [0.778, 9.735, 4.653], [4.342, 9.583, 5.839], [1.624, 3.376, 5.728], [0.937, 10.714, 10.385], [4.13, 10.517, 1.851], [4.77, 7.369, 9.022], [5.706, 1.301, 8.07], [6.528, 4.985, 7.157], [5.758, 2.274, 0.723], [0.771, 3.207, 10.521], [4.296, 7.187, 1.976], [2.529, 1.077, 7.701], [7.092, 8.248, 0.861], [1.719, 8.511, 7.396], [9.605, 7.59, 6.683], [1.169, 6.608, 9.899], [2.079, 6.571, 4.617], [6.811, 5.293, 10.472], [8.915, 3.179, 1.848], [9.883, 6.805, 2.708], [9.404, 4.514, 4.782]], "O": [[6.102, 0.883, 6.149], [6.641, 6.581, 8.528], [7.399, 0.463, 3.693], [0.851, 8.576, 10.263], [1.538, 1.672, 0.952], [2.737, 7.183, 0.598], [5.177, 0.432, 0.32], [5.345, 6.665, 0.171], [7.666, 4.342, 8.894], [0.655, 7.841, 5.673], [0.02, 9.932, 1.381], [3.235, 1.947, 5.875], [0.369, 7.077, 8.064], [9.005, 5.046, 2.736], [1.131, 1.676, 9.265], [1.776, 10.191, 8.582], [3.069, 8.742, 2.662], [2.279, 10.197, 6.083], [9.601, 2.282, 10.761], [4.388, 1.867, 2.215], [6.281, 6.797, 2.712], [8.88, 6.783, 4.685], [5.303, 8.484, 7.395], [5.697, 8.722, 4.616], [6.273, 6.023, 5.456], [5.725, 2.853, 4.473], [7.18, 3.885, 1.041], [9.77, 10.06, 4.197], [8.822, 0.984, 6.029], [3.157, 7.918, 5.88], [0.711, 1.471, 6.596], [9.966, 1.441, 2.509], [5.411, 8.985, 1.723], [5.014, 3.899, 10.444], [9.876, 0.021, 9.326], [0.28, 5.723, 4.066], [6.82, 1.947, 9.71], [8.329, 3.009, 3.811], [7.91, 3.605, 6.216], [0.281, 6.801, 1.075], [8.855, 8.184, 8.536], [2.289, 4.593, 10.04], [8.737, 5.753, 7.019], [8.088, 6.583, 0.416], [8.383, 8.393, 2.583], [8.162, 9.994, 0.459], [2.353, 3.307, 7.708], [10.519, 4.741, 9.467], [0.086, 3.091, 4.302], [2.443, 5.114, 5.792], [2.587, 10.051, 0.632], [4.271, 10.753, 7.572], [3.397, 6.06, 3.253], [2.524, 3.032, 3.718], [7.452, 10.739, 8.41], [2.78, 7.437, 8.76], [10.632, 4.15, 6.538], [3.946, 1.907, 9.075], [6.22, 8.742, 9.799], [0.19, 3.689, 1.615], [9.268, 2.281, 8.266], [0.724, 8.158, 3.234], [4.276, 0.076, 4.06], [10.5, 9.653, 6.84], [7.748, 8.448, 6.235], [7.664, 1.439, 1.292], [4.513, 5.486, 8.144], [5.419, 3.278, 7.586], [1.544, 0.468, 3.501]], "Ta": [[10.026, 0.669, 7.384], [6.948, 7.385, 4.394], [0.965, 2.126, 2.773], [4.133, 1.977, 4.18], [9.398, 4.168, 8.023], [7.209, 8.824, 8.097], [1.468, 8.514, 1.43], [3.772, 3.874, 8.867], [8.332, 0.887, 10.217], [7.377, 1.769, 5.004]]}}, "run_times": ["melt and quench on the learned potential PET-MAD-S 1.6 (101 atoms): 3,814 s on 4 vCPUs (Intel Xeon).", "r²SCAN+rVV10 relaxation in VASP, 6 runs (101 atoms): 388 to 1,785 s each on 16 vCPUs (AMD EPYC, Intel Xeon).", "r²SCAN response to a field in VASP, 4 runs (101 atoms): 1,856 to 2,283 s each on 16 vCPUs (AMD EPYC).", "r²SCAN+rVV10 force constants in VASP, 4 runs (101 atoms): 551 to 1,343 s each on 16 vCPUs (AMD EPYC).", "r²SCAN+rVV10 elastic constants in VASP, 6 runs (101 atoms): 917 to 1,680 s each on 16 vCPUs (AMD EPYC, Intel Xeon).", "HSE06 levels in VASP, 4 runs (101 atoms): 303 to 345 s each on 16 vCPUs (AMD EPYC).", "r²SCAN optical spectrum in VASP, 4 runs (101 atoms): 822 to 1,110 s each on 16 vCPUs (AMD EPYC).", "melt and quench on the learned potential PET-MAD-S 1.6 (with VASP's single points, to correct its pressure), 5 runs (101 atoms): 4,919 to 8,548 s each on 4 vCPUs (AMD EPYC)."]}